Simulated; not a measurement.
{"formula": "MgAg3Al3", "space_group": "R-3", "property": "electric field gradients and quadrupole couplings", "method": {"name": "r²SCAN", "program": "dft", "known_error": "In our tests on 74 crystals, 83 quadrupole couplings of various elements lay typically 10% from the measured ones, and within 25% four times in five, though small ones can be far off."}, "notes": ["The gradients are for atoms at rest. Vzz is the tensor's principal value of largest size. A coupling is the size of eQVzz/h, for the isotope's tabulated quadrupole moment Q (Stone, IAEA, INDC(NDS)-0833, 2021)."], "caution": "Some of these results are doubtful; see the notes after them.", "values": {"sites": {"Mg": {"Vzz_1e21_V_per_m2": 2.4, "asymmetry": 0.0, "isotope": "25Mg", "quadrupole_coupling_size_MHz": 11.6, "highest_NQR_line_MHz": 3.47}, "Ag": {"Vzz_1e21_V_per_m2": 5.91, "asymmetry": 0.55}, "Al": {"Vzz_1e21_V_per_m2": -2.64, "asymmetry": 0.43, "Vzz_axis": "towards a neighbouring Ag", "isotope": "27Al", "quadrupole_coupling_size_MHz": 9.34, "highest_NQR_line_MHz": 2.71}}}, "structure": {"cell": {"a": 7.628, "c": 15.736}, "sites": [["Mg", "6c", 0, 0, 0.169], ["Ag", "18f", 0.0017, 0.3152, 0.5501], ["Al", "18f", -0.0007, 0.668, 0.9544]], "relaxed_in": "r²SCAN", "starting_structure": "a calculated one from the Alexandria database"}, "ground_state": {"method": "r²SCAN", "program": "dft", "energy_above_hull_meV_per_atom": 50, "magnetic_order": "none"}, "notes_on_the_results": {"notes": ["By Löwdin's projections, Al's p orbital along the axis of Vzz holds 1.02 electrons, and the two across it 0.79 each on average. These counts move charge from anions to cations, so they compare only between sites with like neighbours, and to about 0.03 electron. In our tests such counts followed large changes of a gradient, but not always those of about 10%.", "At Mg and Ag, a coarser mesh of k-points may change the gradient by up to a quarter, or by 0.04 × 10²¹ V/m² where it is small."]}, "run_times": {"this_property": ["r²SCAN single point with electric field gradients, 2 runs (14 atoms): 14 s (400 k-points) and 37 s (784 k-points) on 16 vCPUs (Intel Xeon).", "r²SCAN single point (14 atoms, 400 k-points): 27 s on 16 vCPUs (Intel Xeon).", "Together these used 21 vCPU-minutes."]}}